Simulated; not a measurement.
{"formula": "Zr3Co2In2", "space_group": "Cmmm", "property": "plasma frequency and Fermi velocity", "method": {"name": "r²SCAN", "program": "The DFT code and BoltzTraP2 26.3.1", "known_error": "In our tests on 28 metals, its plasma frequencies missed the measured ones by 13% in the median and were mostly too high, most of all in the magnets Fe and FeSn, at 1.7 and 2.6 times the measured."}, "notes": ["BoltzTraP2 interpolated the bands from 2520 irreducible k-points. The sums over the Fermi surface are at 300 K, without spin–orbit coupling. The plasma frequency is Drude's, unscreened. All electrons are taken to have one mean free path λ, which isn't calculated. Correlations that make electrons heavier are left out.", "These are the figures of the magnetic order that is given, and can change much with that order.", "The remaining notes are on the crystal's structure and ground state.", "r²SCAN puts the magnetic metals Cr, Fe and Co too low in energy beside many of their compounds, so one that has been made can seem unstable, most of all where that element is among its competing phases.", "r²SCAN can give a metal moments that are too large, or that the real one lacks, and can choose the wrong order."], "values": {"plasma_frequency_eV": 2.65, "rms_fermi_velocity_1e5_m_per_s": 3.58, "resistivity_times_mean_free_path_1e-16_ohm_m2": 27.8, "lowest_plasma_frequency_eV": 1.53, "highest_plasma_frequency_eV": 3.17, "resistivity_times_mean_free_path_along_best_axis_1e-16_ohm_m2": 21.5, "resistivity_times_mean_free_path_along_worst_axis_1e-16_ohm_m2": 66.8}, "structure": {"cell": {"a": 3.449, "b": 21.664, "c": 3.561}, "sites": [["Zr", "2a", 0, 0, 0], ["Zr", "4i", 0, 0.176, 0], ["Co", "4j", 0, 0.285, 0.5], ["In", "4j", 0, 0.4133, 0.5]], "relaxed_in": "r²SCAN", "starting_structure": "a calculated one from the Alexandria database"}, "ground_state": {"method": "r²SCAN", "program": "dft", "energy_above_hull_meV_per_atom": 59, "magnetic_order": "antiferromagnetic"}, "notes_on_the_results": {"notes": ["The plasma frequency is 3.17 eV along c, 2.95 along a and 1.53 along b, with a root mean square of 2.65. On their own k-mesh, these sums have 0.40 states per eV and atom at the Fermi level.", "The resistivity times λ is 21.5 × 10⁻¹⁶ Ω m² along c, 21.5 along a and 66.8 along b, with a harmonic mean of 27.8."]}, "run_times": {"this_property": ["r²SCAN single point with band energies, 14 runs (14 atoms, 360 k-points, spin-polarised): from 35 s (bands at 80 k-points) to 90 s (bands at 509 k-points) on 16 vCPUs (AMD EPYC), summing to 15 min.", "BoltzTraP2, band interpolation and Boltzmann transport, 5 runs (14 atoms, 16 bands): from 4 s (80 irreducible k-points) to 43 s (2,520 irreducible k-points) on 4 vCPUs (AMD EPYC), summing to 68 s.", "Together these used 4.0 vCPU-hours."]}}